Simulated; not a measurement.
{"formula": "MnTa2O6", "space_group": "P4_2/mnm", "property": "refractive index and optical absorption", "method": {"name": "r²SCAN+U by independent particles, moved to HSE06's gap, without excitons, local fields, phonons or spin–orbit coupling", "program": "dft", "known_error": "We have no test on magnets, and in our tests on 54 other crystals with direct gaps over 1.2 eV, it missed the refractive index measured below the gap by 3% on average."}, "notes": ["In a magnet one shift for all transitions is crude, and those within an ion's own shell, which colour many such crystals, are missing.", "The onsets share the error of HSE06's gap. In our tests on 44 magnetic insulators of 3d metals, HSE06 missed the measured gap, mostly an edge of absorption, by 0.7 eV on average, and was usually too wide.", "The remaining notes are on the crystal's structure and ground state.", "In our tests on oxides of divalent Mn or Ni, the gap in r²SCAN with a U was mostly too narrow, by up to 1.8 eV.", "r²SCAN+U can choose the wrong magnetic order, or give one to a crystal that really has none."], "values": {"refractive_index_at_long_wavelengths": 2.2, "electronic_permittivity": 4.85, "refractive_index_at_589_nm": 2.29, "refractive_index_at_589_nm_by_polarisation": {"across c": 2.28, "along c": 2.29}, "birefringence_at_long_wavelengths": 0.031, "birefringence_at_589_nm": 0.014, "abbe_number": 18, "onset_of_direct_absorption_at_1_per_μm_eV": 3.46, "onset_above_band_gap_eV": 0.24, "onset_of_direct_absorption_at_10_per_μm_eV": 3.82, "direct_absorption_at_589_nm_per_μm": 0, "efficiency_of_an_ideal_solar_cell_0.5_μm_thick_by_direct_absorption_percent": 1.4}, "measured": ["Measured on MnTa2O6 (manganotantalite, Pbcn): size of the birefringence 0.15 (single crystal, at 589 nm)."], "structure": {"cell": {"a": 4.78, "c": 9.316}, "sites": [["Mn", "2a", 0, 0, 0], ["Ta", "4e", 0, 0, 0.3324], ["O", "4f", 0.315, 0.315, 0], ["O", "8j", 0.2929, 0.2929, 0.3182]], "relaxed_in": "r²SCAN+U (U = 1.7 eV on Mn)", "starting_structure": "a guess, made by putting other elements into another crystal's structure, and relaxing or resizing it with learned potentials"}, "ground_state": {"method": "r²SCAN+U", "program": "dft", "energy_above_hull_meV_per_atom": 10, "magnetic_order": "antiferromagnetic"}, "notes_on_the_results": {"notes": ["Every transition is moved up by 0.91 eV, which makes the least direct gap 3.22 eV, as in HSE06. That is also its band gap.", "The transition across r²SCAN+U's least direct gap is forbidden or nearly so: its Kane energy 2|p|²/m is under 0.01 eV. The first transition at that point whose mean Kane energy is 1 eV or more lies 1.68 eV higher.", "Some polarisation reaches 1 per μm at 3.45 eV, and at 3.66 eV all of them do, a spread of 0.21 eV. By axis, it is first reached at 3.45 eV across c and 3.66 eV along c.", "Up to 10 eV, the mean ε₂, smoothed by 0.1 eV, has peaks of 3.1 at 4.1 eV and 5.8 at 6.0 eV.", "The remaining notes are on the crystal's structure and ground state.", "The crystal's relaxation began in space group P2_1/c with 18 atoms in the primitive cell, and ended within 0.03 Å of the higher symmetry of space group P4_2/mnm.", "The crystal lies 10 meV per atom above another structure of this formula, a measured one (COD 8103683) in space group Pbcn."]}, "run_times": {"this_property": ["HSE06 single point with band energies (36 atoms, 45 k-points, bands at 9 k-points, spin-polarised): 91 s on 32 vCPUs (AMD EPYC).", "r²SCAN+U single point with independent-particle optics (36 atoms, 90 k-points, 45-point k-mesh for the optics, 311 bands, k·p interpolation between the k-points, spin-polarised): 2.2 min on 16 vCPUs (AMD EPYC).", "r²SCAN+U single point with independent-particle optics (36 atoms, 90 k-points, 1 k-point for the optics, 109 empty bands, spin-polarised): 65 s on 16 vCPUs (AMD EPYC).", "Together these used 1.7 vCPU-hours."]}}